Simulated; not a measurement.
{"formula": "NaLiRuO3", "space_group": "C2/m", "property": "effective masses", "method": {"name": "r²SCAN without spin–orbit coupling or phonons, as the bare bands' conductivity masses, averaged over each edge's carriers at 300 K", "program": "The DFT code and BoltzTraP2 26.3.1"}, "notes": ["A carrier's mass is the harmonic mean over directions.", "The distance to the next band is the least at one k-point, among the states within 0.1 eV of the edge.", "The moments are held in their order, which a real crystal may have lost at 300 K. Another order, even of nearly the same energy, can halve or double a heavy mass.", "Values are capped at 50 mₑ. A heavier mass is only rough, and the interpolation's noise can make it far too light.", "The remaining notes are on the crystal's structure and ground state.", "r²SCAN can choose the wrong magnetic order, or give one to a crystal that really has none."], "caution": "Some of these results are doubtful; see the notes after them.", "structure": {"cell": {"a": 5.217, "b": 9.211, "c": 5.326, "beta": 107.59}, "sites": [["Na", "4g", 0, 0.3419, 0], ["Li", "2a", 0, 0, 0], ["Li", "2d", 0, 0.5, 0.5], ["Ru", "4h", 0, 0.1651, 0.5], ["O", "4i", 0.2027, 0, 0.7221], ["O", "8j", 0.2487, 0.329, 0.7081]], "relaxed_in": "r²SCAN", "starting_structure": "a calculated one, made by putting other elements into a structure from the Materials Project or the Crystallography Open Database and relaxing it with the learned potential PET-OMat"}, "values": {"electron_mass_mₑ": 19, "electron_masses_by_direction_mₑ": {"at 3° from [10−1]": 9.3, "at 2° from [101]": 25, "along b": "over 50"}, "electron_density_of_states_mass_mₑ": 20, "effective_density_of_conduction_states_at_300_K_per_cm3": 2.3e+21, "distance_to_the_next_conduction_band_of_its_spin_eV": 0.0, "hole_mass_mₑ": 15, "hole_masses_by_direction_mₑ": {"at 4° from the normal to the bc plane": 7.3, "along b": 29, "at 4° from c": 35}, "hole_density_of_states_mass_mₑ": 14, "effective_density_of_valence_states_at_300_K_per_cm3": 1.4e+21, "distance_to_the_next_valence_band_of_its_spin_eV": 0.05}, "ground_state": {"method": "r²SCAN", "program": "dft", "energy_above_hull_meV_per_atom": 6, "magnetic_order": "antiferromagnetic"}, "notes_on_the_results": {"notes": ["Electrons: 9.31 mₑ at 3° from [10−1], 25.3 at 2° from [101] and 120 along b, with a harmonic mean of 19.3. Their density-of-states mass, with all bands and valleys, is 20.4 mₑ. At the edge's own wavevector, the next band of its spin lies 0.07 eV higher. Among the states within 0.1 eV of the edge, that vertical distance falls to zero.", "The gap of these bands, 0.72 eV, is well under HSE06's, 2.17, so their edges may be other states than the real ones, or have other shapes.", "The magnetic cell is twice as large as the crystal's primitive cell. That folds the bands, so the next band can be the same one, brought from another wavevector.", "The remaining notes are on the crystal's structure and ground state.", "Without a U, the gap in r²SCAN of a compound with moments on an open d shell can be several times too narrow.", "The ground state leaves out spin–orbit coupling, which is strong on Ru, and can change or remove the moments, and with them the order and any gap."], "on_the_method": {"known_error": "We have no test on magnets or on bands as narrow as its electrons' and holes', whose masses depend strongly on the functional, and whose real carriers often hop as small polarons."}}, "run_times": {"this_property": ["r²SCAN single point with band energies, 6 runs (24 atoms, 144 k-points, spin-polarised): from 10 s (bands at 19 k-points) to 3.2 min (bands at 296 k-points) on 16 vCPUs, summing to 7.5 min.", "BoltzTraP2, band interpolation and Boltzmann transport (24 atoms, 14 bands, 361 irreducible k-points): 8 s on 4 vCPUs (AMD EPYC).", "Together these used 2.0 vCPU-hours."]}}